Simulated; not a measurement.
{"formula": "ScZrRuAg", "space_group": "P4mm", "property": "plasma frequency and Fermi velocity", "method": {"name": "r²SCAN", "program": "The DFT code and BoltzTraP2 26.3.1", "known_error": "In our tests on 28 metals, its plasma frequencies missed the measured ones by 13% in the median and were mostly too high, most of all in the magnets Fe and FeSn, at 1.7 and 2.6 times the measured."}, "notes": ["BoltzTraP2 interpolated the bands from 1575 irreducible k-points. The sums over the Fermi surface are at 300 K, without spin–orbit coupling. The plasma frequency is Drude's, unscreened. All electrons are taken to have one mean free path λ, which isn't calculated. Correlations that make electrons heavier are left out."], "values": {"plasma_frequency_eV": 4.41, "rms_fermi_velocity_1e5_m_per_s": 3.98, "resistivity_times_mean_free_path_1e-16_ohm_m2": 11.0, "lowest_plasma_frequency_eV": 4.32, "highest_plasma_frequency_eV": 4.57, "resistivity_times_mean_free_path_along_best_axis_1e-16_ohm_m2": 11.0, "resistivity_times_mean_free_path_along_worst_axis_1e-16_ohm_m2": 11.0}, "structure": {"cell": {"a": 3.235, "c": 7.083}, "sites": [["Sc", "1a", 0, 0, 0], ["Zr", "1a", 0, 0, 0.4519], ["Ru", "1b", 0.5, 0.5, 0.2319], ["Ag", "1b", 0.5, 0.5, 0.7355]], "relaxed_in": "r²SCAN", "starting_structure": "a calculated one from the Alexandria database"}, "ground_state": {"method": "r²SCAN", "program": "dft", "energy_above_hull_meV_per_atom": 68, "magnetic_order": "none"}, "notes_on_the_results": {"notes": ["The plasma frequency is 4.32 eV in the ab plane and 4.57 along c, with a root mean square of 4.41. On their own k-mesh, these sums have 0.87 states per eV and atom at the Fermi level."]}, "run_times": {"this_property": ["r²SCAN single point with band energies, 6 runs (4 atoms, 576 k-points): from 9 s (bands at 105 k-points) to 25 s (bands at 320 k-points) on 4 vCPUs (AMD EPYC), summing to 1.8 min.", "r²SCAN single point with band energies (4 atoms, 576 k-points, bands at 1,575 k-points): 18 s on 16 vCPUs (AMD EPYC).", "BoltzTraP2, band interpolation and Boltzmann transport, 4 runs (4 atoms, 3 bands): from 6 s (252 irreducible k-points) to 22 s (1,575 irreducible k-points) on 4 vCPUs (AMD EPYC), summing to 42 s.", "Together these used 15 vCPU-minutes."]}}